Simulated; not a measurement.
{"material": "amorphous SiO₂/largely crystalline HfO₂ with an oxide layer of 50% Hg and 50% Sn", "family": "dipole layers between amorphous silica and largely crystalline hafnia", "design": {"dopant": "Hg", "codopant": "Sn", "share": 50}, "added_cations_1e14_per_cm2": {"Hg": 3.63, "Sn": 3.63}, "method": "Learned potentials made this structure. NEP89 quenched the two films, and PET-MAD relaxed them, and then, with every mass set to 25 u, melted the middle of the stack at 5000 K, held it at 3200 K for 4.5 ps, cooled it to 1400 K in 9 ps and then to 100 K, and relaxed it. r²SCAN at 500 eV (PAW, Γ point, dipole correction) then relaxed it for up to 12 steps, towards 0.12 eV/Å. Atoms tagged 0 stayed where the potentials put them, and those tagged 2 moved as one body. The undoped stacks' and crystalline oxides' values were calculated beforehand in the DFT code, with the same PAW files. A threshold shift is the vacuum step of a blank, which is the same stack with a layer of HfO₂, less this stack's.", "check_against_measurements": "This method missed its check: for six elements, differences between mean shifts were 0.32 V off, where 0.25 was allowed and predicting no change gives 0.44. That supports a large change's direction, and not its size. The other quantities are unchecked. No measured shift was compared for Hg. No measured shift was compared for Sn.", "limits": "There is no silicon channel, gate metal or fixed charge, and the layer was put at the interface by hand. The potentials have no explicit long-range electrostatics. PET-MAD's energies favour large dipoles more than r²SCAN's do, so it probably exaggerates differences between layers. The slab's free faces can set its gap. The melt's height is fixed by an assumed volume for each oxide, which the added thickness mostly repeats.", "note": "This is one small glass. Its step scatters from glass to glass by 0.6 to 1.2 V, depending on the layer, so only the mean of many is a prediction. A state's shares are as the DFT code divides it among the atoms, and another division would give other shares.", "zero_of_the_shifts": "The blank only adds HfO₂ to HfO₂, which should shift nothing, yet its vacuum step lies 0.26 ± 0.05 V from that of the stack with no layer, for an unknown cause. So the zero of these shifts is unsure by about that much, and those from the blank were mostly more negative than the measured ones.", "threshold_shift_of_all_cells_V": {"mean": -0.387, "standard_error": 0.074, "cells": 104, "mean_from_the_stack_with_no_layer": -0.126}, "r2SCAN": {"vacuum_step_hafnia_less_silica_eV": -1.393, "slab_gap_eV": 1.238, "highest_filled_state_shares": {"O": 0.85, "Si": 0.0, "Hf": 0.03, "Hg": 0.11, "Sn": 0.01}, "lowest_empty_state_shares": {"O": 0.45, "Si": 0.0, "Hf": 0.02, "Hg": 0.51, "Sn": 0.02}, "threshold_shift_V": 0.645, "largest_force_left_eV_per_angstrom": 0.487, "dopants": {"Hg": {"effective_coordination_number": 2.62, "oxygen_bond_angstrom": 2.169, "share_of_its_oxygens_on_Si": 0.0, "share_of_its_oxygens_on_Hf": 0.91}, "Sn": {"effective_coordination_number": 5.68, "oxygen_bond_angstrom": 2.056, "share_of_its_oxygens_on_Si": 0.0, "share_of_its_oxygens_on_Hf": 0.95}}, "Si_O_Si_bridges": 46, "oxygens_on_one_Si": 4, "O_O_bonds": 0}, "structure_from_the_learned_potentials": {"cell_angstrom": [10.5, 10.5, 29.0], "elements": "O Si Si O Si Si O O O O O O O O Si Si O Si O O Si O Si O O O O O O O O O Si Si Si Si O Si O O O O O O O O O Si Si Si O O Si O Si Si Si O O Si O Si O O O O O O O O Si O O O O Hf O Hf Hf O O Hf O O Hf O O O O O O O O O Hf O O O O Hf Hf O Hf Hf Hf O O Hf O Hf O O Hf Hf Hf O Hf O Hf Hf O Hf O O O O O O O O O O O O Hf O O Hf O O Hf Hf O O Hg O O O O O O O Hg Sn O O Sn O Hg Hg O O Sn Sn", "tags": "00111101010010011110101010000111100000111001111110000100010111100000100121211221211121122222111212121221122221222221121211111112212111122221121211111111111111111111", "positions_angstrom": [[3.792, 8.636, 7.612], [7.759, 6.128, 5.88], [9.684, 1.315, 9.491], [5.145, 9.236, 12.174], [10.407, 8.829, 8.882], [2.155, 9.324, 10.93], [2.529, 9.743, 5.683], [4.367, 5.126, 9.824], [0.84, 8.974, 7.487], [9.591, 7.403, 8.906], [9.82, 1.981, 8.015], [0.315, 0.647, 5.995], [0.894, 8.72, 10.146], [5.934, 2.507, 5.589], [5.158, 8.145, 8.354], [5.964, 0.089, 11.804], [8.183, 2.183, 13.282], [3.204, 1.042, 9.098], [5.092, 1.39, 12.133], [5.305, 6.587, 7.971], [0.475, 0.901, 12.116], [7.894, 6.068, 7.49], [5.236, 5.024, 11.225], [7.062, 10.428, 5.543], [6.32, 2.952, 9.558], [6.581, 5.103, 5.431], [7.075, 1.338, 7.741], [5.059, 8.904, 5.306], [7.426, 7.683, 5.47], [5.181, 8.214, 9.92], [2.99, 8.036, 11.46], [6.334, 0.329, 10.199], [7.66, 3.651, 10.176], [0.003, 4.905, 6.018], [1.467, 10.311, 6.768], [2.9, 5.617, 5.812], [6.392, 8.9, 7.611], [5.436, 4.038, 5.897], [4.431, 3.905, 12.015], [5.119, 6.5, 11.916], [8.583, 2.279, 10.272], [0.161, 3.307, 5.865], [8.515, 2.015, 5.692], [6.834, 4.631, 11.217], [1.702, 10.304, 12.132], [0.451, 1.393, 10.518], [3.214, 2.148, 10.333], [8.507, 0.595, 13.382], [6.096, 1.444, 9.012], [7.073, 1.446, 6.123], [10.377, 5.223, 7.617], [4.625, 1.343, 8.321], [3.629, 8.592, 5.977], [8.688, 4.778, 9.562], [6.535, 8.962, 5.972], [9.963, 1.967, 6.395], [4.356, 5.309, 8.236], [2.905, 2.231, 13.102], [9.2, 5.596, 5.297], [3.854, 2.404, 11.853], [3.127, 10.137, 9.905], [4.606, 7.942, 11.405], [9.495, 10.192, 9.116], [1.372, 5.433, 5.344], [4.016, 4.548, 5.225], [2.956, 5.472, 7.438], [5.168, 4.098, 7.512], [2.117, 0.875, 7.842], [9.595, 0.05, 12.293], [3.246, 7.139, 5.405], [9.157, 5.873, 8.47], [7.152, 10.379, 12.864], [4.238, 7.454, 23.775], [2.284, 1.787, 18.68], [0.74, 10.269, 23.73], [5.931, 10.437, 19.576], [4.241, 9.07, 20.181], [0.74, 3.649, 22.24], [4.24, 8.9, 22.253], [0.73, 4.355, 19.997], [5.992, 5.064, 21.758], [2.595, 5.219, 19.617], [9.215, 9.247, 17.924], [0.48, 4.282, 14.133], [4.239, 3.648, 22.242], [9.036, 0.286, 14.9], [1.043, 10.097, 17.852], [5.992, 10.314, 21.768], [0.739, 5.014, 23.715], [7.737, 10.268, 23.729], [7.742, 5.015, 23.715], [2.49, 5.063, 21.759], [7.715, 3.783, 20.145], [1.642, 0.501, 15.308], [2.575, 10.489, 19.45], [7.737, 2.21, 23.771], [3.72, 7.461, 16.356], [7.737, 7.455, 23.773], [9.824, 6.866, 18.919], [5.989, 6.31, 23.345], [7.356, 5.068, 16.401], [4.238, 2.208, 23.773], [0.74, 8.902, 22.255], [9.324, 3.168, 14.575], [4.106, 2.471, 18.277], [2.49, 2.534, 21.958], [9.49, 7.788, 21.963], [7.74, 8.902, 22.254], [9.488, 10.314, 21.773], [5.868, 5.114, 19.576], [5.989, 7.787, 21.962], [2.489, 10.315, 21.77], [9.489, 6.309, 23.345], [9.488, 1.067, 23.354], [2.489, 6.31, 23.345], [0.706, 9.319, 20.116], [9.323, 5.055, 19.609], [0.74, 2.211, 23.769], [9.365, 10.438, 19.598], [5.989, 1.063, 23.352], [4.318, 1.098, 19.864], [10.407, 0.539, 16.388], [4.294, 6.375, 19.954], [9.461, 1.38, 18.119], [6.072, 3.765, 18.044], [7.713, 2.733, 16.086], [7.864, 9.084, 20.132], [9.488, 2.535, 21.959], [4.244, 10.266, 23.727], [5.951, 1.253, 17.959], [4.24, 5.014, 23.715], [5.503, 6.185, 17.746], [7.667, 1.084, 19.842], [3.716, 2.247, 16.176], [4.298, 7.828, 18.417], [9.49, 5.063, 21.757], [5.988, 2.535, 21.958], [7.738, 3.65, 22.24], [2.49, 7.789, 21.963], [4.194, 3.793, 20.098], [1.975, 2.72, 14.77], [2.489, 1.065, 23.352], [6.111, 8.816, 18.279], [0.74, 7.455, 23.774], [8.875, 7.173, 12.896], [7.511, 6.291, 19.68], [8.481, 4.927, 14.806], [3.526, 9.64, 17.918], [0.184, 2.459, 15.96], [0.652, 7.839, 16.132], [2.199, 7.044, 18.738], [7.964, 6.893, 16.693], [0.536, 6.042, 15.163], [4.05, 5.468, 16.233], [8.759, 4.261, 17.859], [2.724, 4.592, 15.109], [7.861, 7.807, 18.408], [3.252, 4.464, 17.861], [2.702, 9.261, 15.699], [5.695, 2.33, 15.504], [5.668, 4.869, 15.321], [0.412, 2.0, 13.284], [0.611, 8.134, 18.114], [7.688, 2.45, 18.236]]}, "structure_after_r2SCAN": {"cell_angstrom": [10.5, 10.5, 29.0], "elements": "O Si Si O Si Si O O O O O O O O Si Si O Si O O Si O Si O O O O O O O O O Si Si Si Si O Si O O O O O O O O O Si Si Si O O Si O Si Si Si O O Si O Si O O O O O O O O Si O O O O Hf O Hf Hf O O Hf O O Hf O O O O O O O O O Hf O O O O Hf Hf O Hf Hf Hf O O Hf O Hf O O Hf Hf Hf O Hf O Hf Hf O Hf O O O O O O O O O O O O Hf O O Hf O O Hf Hf O O Hg O O O O O O O Hg Sn O O Sn O Hg Hg O O Sn Sn", "tags": "00111101010010011110101010000111100000111001111110000100010111100000100121211221211121122222111212121221122221222221121211111112212111122221121211111111111111111111", "positions_angstrom": [[3.792, 8.636, 7.612], [7.759, 6.128, 5.88], [9.652, 1.295, 9.457], [5.151, 9.221, 12.199], [10.396, 8.834, 8.871], [2.09, 9.411, 10.98], [2.529, 9.743, 5.683], [4.369, 5.138, 9.829], [0.84, 8.974, 7.487], [9.6, 7.4, 8.91], [9.82, 1.981, 8.015], [0.315, 0.647, 5.995], [0.88, 8.776, 10.143], [5.934, 2.507, 5.589], [5.158, 8.145, 8.354], [5.825, 0.145, 11.813], [7.963, 2.442, 13.045], [3.192, 1.078, 9.069], [4.804, 1.348, 12.163], [5.305, 6.587, 7.971], [0.358, 1.011, 12.055], [7.894, 6.068, 7.49], [5.257, 5.064, 11.209], [7.062, 10.428, 5.543], [6.311, 2.976, 9.564], [6.581, 5.103, 5.431], [7.075, 1.338, 7.741], [5.059, 8.904, 5.306], [7.426, 7.683, 5.47], [5.092, 8.246, 9.92], [2.93, 8.126, 11.541], [6.259, 0.395, 10.241], [7.664, 3.658, 10.168], [0.003, 4.905, 6.018], [1.467, 10.311, 6.768], [2.9, 5.617, 5.812], [6.392, 8.9, 7.611], [5.436, 4.038, 5.897], [4.523, 3.896, 12.015], [5.076, 6.527, 11.908], [8.56, 2.262, 10.249], [0.161, 3.307, 5.865], [8.515, 2.015, 5.692], [6.859, 4.687, 11.196], [1.542, 10.354, 12.196], [0.449, 1.368, 10.44], [3.198, 2.307, 10.166], [8.359, 0.885, 13.259], [6.086, 1.473, 9.004], [7.073, 1.446, 6.123], [10.377, 5.223, 7.617], [4.625, 1.343, 8.321], [3.629, 8.592, 5.977], [8.7, 4.76, 9.548], [6.535, 8.962, 5.972], [9.963, 1.967, 6.395], [4.356, 5.309, 8.236], [2.562, 2.491, 12.738], [9.2, 5.596, 5.297], [3.749, 2.508, 11.7], [3.093, 10.252, 10.009], [4.541, 7.968, 11.407], [9.454, 10.177, 9.089], [1.372, 5.433, 5.344], [4.016, 4.548, 5.225], [2.956, 5.472, 7.438], [5.168, 4.098, 7.512], [2.117, 0.875, 7.842], [9.432, 0.207, 12.234], [3.246, 7.139, 5.405], [9.157, 5.873, 8.47], [7.002, 10.581, 12.922], [3.733, 7.829, 23.313], [1.777, 2.108, 18.061], [0.235, 10.643, 23.268], [5.375, 10.844, 19.114], [3.732, 9.454, 19.711], [0.235, 4.023, 21.778], [3.735, 9.275, 21.791], [0.249, 4.76, 19.505], [5.487, 5.438, 21.297], [2.106, 5.615, 19.16], [8.779, 9.629, 17.502], [0.097, 4.677, 13.474], [3.734, 4.022, 21.781], [8.815, 0.545, 14.792], [0.714, 10.364, 17.33], [5.486, 10.688, 21.307], [0.234, 5.388, 23.253], [7.232, 10.642, 23.268], [7.237, 5.389, 23.254], [1.985, 5.437, 21.298], [7.226, 4.153, 19.669], [1.36, 1.016, 14.999], [2.11, 10.86, 18.998], [7.232, 2.585, 23.309], [3.273, 7.86, 15.878], [7.232, 7.829, 23.312], [9.312, 7.204, 18.322], [5.483, 6.684, 22.883], [6.797, 5.406, 16.053], [3.732, 2.583, 23.312], [0.235, 9.276, 21.794], [8.996, 3.712, 14.193], [3.602, 2.86, 17.788], [1.985, 2.908, 21.496], [8.985, 8.162, 21.502], [7.234, 9.276, 21.792], [8.983, 10.688, 21.312], [5.369, 5.483, 19.153], [5.483, 8.162, 21.5], [1.984, 10.689, 21.309], [8.984, 6.683, 22.884], [8.983, 1.441, 22.892], [1.984, 6.684, 22.883], [0.197, 9.712, 19.634], [8.852, 5.42, 19.159], [0.234, 2.585, 23.308], [8.862, 10.828, 19.223], [5.484, 1.437, 22.89], [3.792, 1.524, 19.408], [10.178, 1.137, 16.161], [3.816, 6.77, 19.46], [9.076, 1.834, 17.821], [5.627, 4.182, 17.563], [7.29, 3.184, 15.648], [7.377, 9.462, 19.695], [8.983, 2.91, 21.498], [3.738, 10.641, 23.265], [5.469, 1.672, 17.492], [3.735, 5.388, 23.254], [5.055, 6.544, 17.259], [7.14, 1.442, 19.378], [3.369, 2.739, 15.681], [3.84, 8.223, 17.937], [8.985, 5.437, 21.296], [5.482, 2.909, 21.497], [7.233, 4.024, 21.779], [1.985, 8.163, 21.501], [3.692, 4.186, 19.602], [1.65, 3.095, 14.36], [1.984, 1.439, 22.891], [5.648, 9.191, 17.847], [0.234, 7.829, 23.312], [8.619, 8.062, 14.745], [7.032, 6.657, 19.183], [8.138, 5.499, 14.508], [3.196, 10.093, 17.483], [-0.15, 3.052, 15.576], [0.232, 8.194, 15.602], [1.713, 7.447, 18.243], [7.247, 7.431, 16.208], [0.446, 6.398, 14.502], [3.621, 5.848, 15.791], [8.287, 4.644, 17.413], [2.31, 5.052, 14.592], [7.391, 8.24, 18.043], [2.759, 4.859, 17.379], [2.412, 9.754, 15.26], [5.336, 2.635, 14.943], [5.224, 5.203, 14.856], [0.125, 2.249, 13.044], [0.131, 8.513, 17.66], [7.213, 2.831, 17.831]]}, "run_times": ["melt and quench of 2 cells with the learned potential PET-MAD, 64 runs (164 atoms): 2,399 to 5,592 s each on 4 vCPUs (AMD EPYC, Intel Xeon).", "r²SCAN relaxation, 123 runs (164 atoms): 128 to 1,615 s each on 16 vCPUs (AMD EPYC, Intel Xeon).", "HSE06 single point, 4 runs (164 atoms): 412 to 1,012 s each on 16 vCPUs (AMD EPYC, Intel Xeon)."]}